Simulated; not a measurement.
{"material": "amorphous Ga₂O₃", "defect": "Li in place of Ga", "method": "These results are calculated by density functional theory, in the hybrid HSE06 unless a key names another functional. The film is modelled by 6 periodic cells, with no surface, which were chosen from 8 for a low energy and a wide gap. First the learned potential PET-MAD-S 1.6 quenched them from the melt at about 50 K/ps, with springs to keep hot anions from pairing. r²SCAN then aged each by keeping whichever of over 100 local disturbances lowered it, and r²SCAN+rVV10 relaxed it to zero stress. Plain r²SCAN then relaxed its atoms once more. Each site is a random Ga atom of a cell. The film only relaxes about the defect, and isn't melted or annealed with it, so an impurity that was there during growth may be bonded otherwise. Our plane-wave PAW DFT code relaxed each charge at fixed volume and spin, first in r²SCAN (500 eV) from distorted starts and from the neighbouring charges' structures, and then in HSE06 (450 eV) from the best of those, at the k-point (¼, ¼, ¼), with Γ too for the band edges. Spin–orbit coupling and zero-point motion are left out. Charged cells have Kumagai and Oba's correction, and vertical levels that of Gake et al., both in our own code, with the film's dielectric constants from perturbation theory in r²SCAN, at Γ in one to three of its cells.", "known_error": "In our tests, mostly on vacancies, H and main-group guests in oxides and nitrides, a site's thermodynamic level in HSE06 moved by 0.05 eV in VASP at the same structures (root mean square), by 0.2 in a cell four times as large, and by 0.2 with 60% more starts, which moved a mean of six sites by 0.1. Most hardly moved, and a few by 1 eV or more. Those starts moved HSE06's vertical levels by 0.4 eV, and formation energies in both HSE06 and r²SCAN by 0.2, apart from two sites in Si₃N₄. Where we compared them, HSE06's gaps of such cells lay from about 1.5 eV under measured ones (SiO₂ and AlN) to about 1 over (Nb₂O₅), so whether a level near an edge is in a real film's gap isn't settled.", "check_against_measurements": "In HSE06, eleven vertical levels in amorphous oxides were 0.9 eV from measured absorption, photoemission and detrapping energies (root mean square), which misses our bar of 0.6, though an absorption also has the attraction that these leave out. The error in a change was 1.2 eV, against 2.1 for predicting none. HSE06's thermodynamic levels in two silicate glasses failed against redox potentials in melts: under 80% of pairs were in order, and changes were worse than predicting none. A melt compensates each charge and these cells don't, and the errors follow the defect's charge, by about 1 eV for each unit.", "definitions": "A level is the Fermi level at which two relaxed charges are equal in energy, whatever barrier lies between them. A vertical level keeps the atoms of its first charge, and has no attraction between electron and hole. Each method's edges are its own highest filled and lowest empty levels of the same cell with nothing added. They can be tail states, and they and the film's own traps can lie on the miscoordinated atoms that a fast quench leaves. U is the level at which a charge gains an electron less that at which it loses one. It is given only at sites where every carrier is on or beside the defect, and the spin on the Li changes in both steps with no bond between anions made or broken, so its mean needn't be the difference of the mean levels. A carrier counts as spread if under about half of it lies in a sphere of 15 atoms' volume. So small a cell can't hold a shallow, hydrogen-like state. A state with no unpaired electron is spin-restricted. Each method has its own state of each charge, which is the lowest that it found, except that one with a spread carrier has to be 0.7 eV lower to count, and one with a carrier trapped elsewhere 0.5 eV. Charges that weren't tried can be lower, as the film itself can trap further carriers. A bond is any contact within 0.45 Å of the covalent radii's sum that no third atom bridges at over 80°. Formation energies have the Fermi level at the method's own valence edge, and exchange atoms with bcc Li and α-Ga. They leave out what the glass itself gained, where undoing the defect shows a gain. If the Li held all the change, its formal valence would be the charge plus 3. An atom's spin or share is that in its Voronoi cell.", "charges_tried": ["0", "−1", "−2"], "site": "2 of 6", "place_angstrom": [5.12, 10.07, 3.13], "bonds_of_the_Ga_that_was_there_in_r2scan": "O at 1.85, O at 1.85, O at 1.87, O at 1.96 Å", "the_host_cells_atoms_by_number_of_bonds_in_r2scan": {"Ga": {"4": 19, "5": 19, "6": 4}, "O": {"2": 2, "3": 53, "4": 8}}, "structure_before_relaxing_made_from_the_r2scan_host": {"lattice_angstrom": [[10.772, 0.074, 0.26], [0.074, 10.744, 0.221], [0.26, 0.223, 10.659]], "positions_angstrom": {"Ga1": [8.66, 9.15, 8.93], "Ga2": [5.09, 0.14, 0.2], "Ga3": [2.61, 4.61, 4.23], "Ga4": [6.27, 3.37, 10.54], "Ga5": [1.39, 2.46, 10.1], "Ga6": [2.58, 6.67, 6.36], "Ga7": [7.23, 2.0, 4.93], "Ga8": [5.84, 1.56, 8.2], "Ga9": [10.03, 5.46, 1.34], "Ga10": [8.7, 2.37, 1.81], "Ga11": [0.92, 3.1, 2.36], "Ga12": [4.63, 1.23, 5.63], "Ga13": [4.9, 5.85, 9.79], "Ga14": [5.24, 5.26, 2.27], "Ga15": [0.95, 8.96, 5.02], "Ga16": [7.4, 4.46, 7.57], "Ga17": [3.65, 9.39, 5.98], "Ga18": [5.76, 6.94, 7.0], "Ga19": [5.61, 9.08, 8.8], "Ga20": [10.11, 10.98, 7.26], "Ga21": [9.74, 5.95, 9.29], "Ga22": [10.93, 10.79, 10.36], "Ga23": [0.41, 8.39, 1.91], "Ga24": [4.31, 2.28, 2.69], "Ga25": [1.49, 1.57, 4.85], "Ga26": [3.27, 7.55, 3.47], "Ga27": [2.95, 7.79, 0.25], "Ga28": [2.09, 5.26, 9.38], "Ga29": [6.81, 7.63, 3.38], "Ga30": [4.14, 4.08, 7.22], "Ga31": [7.16, 9.95, 5.97], "Ga32": [2.99, 10.2, 9.19], "Ga33": [10.86, 6.23, 4.3], "Ga34": [8.72, 1.88, 9.46], "Ga35": [8.7, 7.21, 5.88], "Ga36": [10.79, 3.38, 7.6], "Ga37": [7.86, 4.56, 4.27], "Ga38": [0.92, 8.17, 8.23], "Ga39": [8.25, 9.91, 1.34], "Ga40": [9.87, 0.3, 3.76], "Ga41": [7.17, 7.0, 0.48], "O42": [4.91, 7.31, 8.68], "O43": [9.12, 5.75, 4.71], "O44": [6.49, 4.9, 9.56], "O45": [9.9, 7.72, 8.8], "O46": [0.0, 9.32, 3.41], "O47": [5.4, 2.18, 4.23], "O48": [10.19, 9.26, 0.9], "O49": [7.25, 8.33, 9.73], "O50": [1.88, 8.6, 6.65], "O51": [7.67, 6.41, 7.15], "O52": [7.63, 8.35, 4.84], "O53": [10.49, 6.78, 2.52], "O54": [9.76, 1.83, 7.86], "O55": [1.87, 6.68, 4.57], "O56": [4.22, 7.48, 5.95], "O57": [7.63, 2.39, 0.34], "O58": [6.4, 0.94, 6.41], "O59": [3.78, 5.7, 3.22], "O60": [2.92, 0.62, 5.48], "O61": [0.81, 2.96, 5.79], "O62": [2.79, 2.83, 3.59], "O63": [4.08, 10.0, 7.77], "O64": [4.41, 2.29, 7.21], "O65": [3.24, 6.23, 10.67], "O66": [2.99, 4.82, 6.01], "O67": [8.68, 9.83, 7.24], "O68": [0.93, 4.59, 3.46], "O69": [6.25, 10.74, 9.34], "O70": [5.49, 6.38, 0.83], "O71": [2.75, 9.14, 4.31], "O72": [7.65, 3.6, 5.84], "O73": [6.44, 10.37, 1.71], "O74": [6.34, 8.75, 7.12], "O75": [7.81, 8.09, 1.88], "O76": [0.24, 10.02, 8.37], "O77": [5.3, 10.18, 4.97], "O78": [8.8, 10.69, 10.13], "O79": [8.27, 0.46, 4.75], "O80": [1.9, 0.68, 9.81], "O81": [10.39, 1.86, 10.51], "O82": [0.31, 10.75, 5.48], "O83": [5.05, 8.21, 3.03], "O84": [5.1, 2.04, 10.06], "O85": [1.62, 6.39, 7.92], "O86": [5.66, 5.04, 6.9], "O87": [9.98, 3.72, 1.88], "O88": [4.32, 9.54, 10.5], "O89": [10.46, 7.62, 5.7], "O90": [0.43, 1.56, 3.26], "O91": [6.69, 5.75, 3.37], "O92": [9.4, 4.57, 8.15], "O93": [3.77, 4.57, 8.93], "O94": [4.09, 0.6, 1.95], "O95": [7.28, 2.7, 8.48], "O96": [0.46, 5.71, 10.17], "O97": [2.0, 8.68, 9.66], "O98": [8.96, 0.56, 2.13], "O99": [8.76, 5.98, 10.94], "O100": [7.85, 2.97, 3.35], "O101": [5.19, 3.55, 1.62], "O102": [2.24, 8.05, 1.91], "O103": [1.3, 3.58, 8.66], "O104": [1.89, 3.05, 0.83], "Li105": [5.12, 10.07, 3.13]}}, "gap_in_hse06_ev": 3.72, "gap_in_r2scan_ev": 2.51, "levels": [{"charges": "0/−1", "above_valence_edge_in_hse06_ev": 1.86, "below_conduction_edge_in_hse06_ev": 1.86, "above_valence_edge_in_r2scan_ev": 0.43, "notes_on_hse06": ["Here the spin changes on the atoms beside the Li, and hardly on the Li itself."]}, {"charges": "−1/−2", "above_valence_edge_in_hse06_ev": 1.35, "below_conduction_edge_in_hse06_ev": 2.37, "above_valence_edge_in_r2scan_ev": 0.85, "notes_on_hse06": ["Here the spin changes on the atoms beside the Li, and hardly on the Li itself."]}, {"charges": "0/−2", "above_valence_edge_in_hse06_ev": 1.6, "below_conduction_edge_in_hse06_ev": 2.11, "above_valence_edge_in_r2scan_ev": 0.64}], "vertical_levels": [{"from_charge": "−1", "to_charge": "−2", "above_valence_edge_in_hse06_ev": 3.18, "below_conduction_edge_in_hse06_ev": 0.54}, {"from_charge": "−2", "to_charge": "−1", "above_valence_edge_in_hse06_ev": 0.38, "below_conduction_edge_in_hse06_ev": 3.34}], "states_in_hse06": [{"charge": "0", "unpaired_electrons": 0, "carriers": "on or beside the defect", "lowest_of_the_charges_tried_at_fermi_levels": "below 1.60 eV", "formation_energy_in_r2scan_ev": 3.31, "bonds_of_the_added_Li": "O at 1.88, O at 1.90, O at 1.92, O at 2.11, O at 2.16 Å", "new_bonds_between_anions": ["O73–O94 at 1.49 Å"], "other_minima": [{"uncorrected_energy_over_this_in_hse06_ev": 0.08, "unpaired_electrons": 0}, {"uncorrected_energy_over_this_in_hse06_ev": 0.57, "unpaired_electrons": 2, "carriers": "some trapped elsewhere in the film"}], "unpaired_electrons_tried_in_either_method": [0, 2], "starts": {"HSE06": 4, "r²SCAN": 16}, "largest_force_ev_per_angstrom": 0.035, "relaxed_positions_of_atoms_that_moved_over_0.15_angstrom": {"Ga2": [5.02, 0.11, 0.01], "Ga24": [4.41, 2.38, 2.82], "Ga29": [6.69, 7.8, 3.41], "Ga39": [8.6, 9.86, 1.31], "O48": [10.35, 9.29, 0.9], "O73": [5.67, 10.95, 1.97], "O75": [7.62, 8.38, 1.82], "O77": [5.24, 10.17, 5.17], "O94": [4.22, 0.69, 2.05], "Li105": [4.53, 9.93, 3.42]}}, {"charge": "−1", "unpaired_electrons": 1, "carriers": "on or beside the defect", "formation_energy_in_r2scan_ev": 3.75, "correction_included_in_hse06_ev": 0.34, "bonds_of_the_added_Li": "O at 1.90, O at 1.91, O at 1.99, O at 2.11 Å", "atoms_with_most_spin": [{"atom": "O77", "spin": 0.74, "from_the_added_atom_angstrom": 2.1, "bonds": "Ga at 2.06, Ga at 2.09, Li at 2.11, Ga at 2.27 Å"}, {"atom": "O58", "spin": 0.17, "from_the_added_atom_angstrom": 4.0, "bonds": "Ga at 1.93, Ga at 1.98, Ga at 2.06, Ga at 2.10 Å"}], "other_minima": [{"uncorrected_energy_over_this_in_hse06_ev": -0.27, "unpaired_electrons": 1, "carriers": "some trapped elsewhere in the film"}], "unpaired_electrons_tried_in_either_method": [1], "starts": {"HSE06": 3, "r²SCAN": 14}, "largest_force_ev_per_angstrom": 0.023, "relaxed_positions_of_atoms_that_moved_over_0.15_angstrom": {"O58": [6.28, 0.84, 6.3], "O73": [6.52, 10.45, 1.58], "O77": [5.32, 10.04, 5.08], "O83": [5.05, 8.23, 3.18], "O94": [4.05, 0.66, 1.77], "O95": [7.32, 2.64, 8.35], "Li105": [5.13, 10.13, 2.98]}}, {"charge": "−2", "unpaired_electrons": 0, "lowest_of_the_charges_tried_at_fermi_levels": "above 1.60 eV", "formation_energy_in_r2scan_ev": 4.6, "correction_included_in_hse06_ev": 0.97, "bonds_of_the_added_Li": "O at 1.92, O at 1.93, O at 2.02, O at 2.20 Å", "unpaired_electrons_tried_in_either_method": [0], "starts": {"HSE06": 2, "r²SCAN": 9}, "largest_force_ev_per_angstrom": 0.009, "relaxed_positions_of_atoms_that_moved_over_0.15_angstrom": {"O73": [6.53, 10.45, 1.62], "O77": [5.25, 10.16, 5.15]}}]}